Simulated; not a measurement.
{"formula": "ZnP2", "space_group": "Pna2_1", "property": "electronic permittivity and Born charges", "method": {"name": "HSE06 perturbation theory, with the ions held, on the structure from r²SCAN", "program": "dft", "known_error": "In our tests of HSE06 on 19 crystals without moments, the electronic permittivity was typically 2% from the measured one, and at worst 35% too low."}, "notes": ["Those differ slightly, which adds to the error of any difference between the runs, and can by itself fail a check.", "The structure's stability wasn't tested in HSE06.", "The remaining notes are on the crystal's structure and ground state.", "The gap in r²SCAN is typically 20 to 30% too narrow, by our tests."], "caution": "Some of these results are doubtful; see the notes after them.", "values": {"electronic_permittivity": null, "refractive_index": null, "principal_refractive_indices": null, "birefringence": null, "reflectance_below_the_gap": null, "electronic_polarisability_Å3_per_formula_unit": null, "electronic_permittivity_tensor": null, "born_charges_e": null}, "structure": {"cell": {"a": 9.228, "b": 5.108, "c": 5.005}, "sites": [["Zn", "4a", 0.1481, 0.0969, 0], ["P", "4a", 0.0034, 0.7414, 0.156], ["P", "4a", 0.132, 0.4306, 0.3354]], "relaxed_in": "r²SCAN", "starting_structure": "a calculated one from the Alexandria database"}, "ground_state": {"method": "r²SCAN", "program": "dft", "energy_above_hull_meV_per_atom": 0, "magnetic_order": "none"}, "notes_on_the_results": {"notes": ["The field's first k-mesh was too coarse, so HSE06's response is from a finer one.", "The numbers that follow are only as calculated, and are too unsure to count as results. The response to a field didn't converge with the k-points of our usual mesh, nor with those of a finer one.", "Electronic permittivity ε∞, with the ions held: 7.66 along a, 8.14 along b and 8.43 along c, with a mean of 8.08. Well below the gap and above the vibrations, the mean gives a refractive index of 2.842, and the birefringence is 0.135.", "Born charges in e, as means over directions: Zn +1.46 (principal values +1.07, +1.50 and +1.83), P1 −0.81 (principal values −1.16, −0.92 and −0.33), P2 −0.66 (principal values −1.22, −0.65 and −0.10)."]}, "run_times": {"this_property": ["HSE06 single point (12 atoms, 18 k-points): 15 s on 16 vCPUs (AMD EPYC).", "HSE06 DFPT permittivity and Born charges with their ground state (12 atoms, 18 k-points): 10 min on 16 vCPUs (AMD EPYC).", "HSE06 DFPT permittivity and Born charges with their ground state (12 atoms, 64 k-points): 13 min on 32 vCPUs (AMD EPYC).", "r²SCAN DFPT permittivity and Born charges with their ground state (12 atoms, 18 k-points): 90 s on 4 vCPUs (AMD EPYC).", "r²SCAN DFPT permittivity and Born charges with their ground state (12 atoms, 64 k-points): 88 s on 16 vCPUs (AMD EPYC).", "r²SCAN DFPT permittivity and Born charges with their ground state (12 atoms, 64 k-points, further k-points of its own for the field's response): 34 s on 16 vCPUs (AMD EPYC).", "Together these used 10 vCPU-hours."]}}